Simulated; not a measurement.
{"material": "amorphous Al₂Sr₂O₅ on GaN", "family": "amorphous insulators on GaN and silicon carbide", "design": {"channel": "GaN", "host": "Al", "guest": "Sr", "share": 0.5, "nitrogen": 0}, "what": "one periodic stack of amorphous Al₂Sr₂O₅ and GaN(0001), with two interfaces", "formula": "Al26Ga120Sr26H18N120O74", "method": "Quenched from the melt with the learned potential PET-MAD, and partly relaxed in r²SCAN with the channel's inner planes held. The barriers use this stack's line-up, HSE06 edges for the channel, and dielectric-dependent PBE0 edges for the vibrating glass. The channel is two mirrored halves, whose backs are capped with hydrogen and face each other across a gap.", "check_against_measurements": {"summary": "Barriers for holes were compared with 18 photoemission values from three groups, mostly of simple oxides on GaN. A change of insulator within one group's values was 0.63 eV off, against 1.03 eV for predicting no change, but among the metal oxides alone it was hardly better than predicting no change. Barriers for electrons failed the same check (1.6 eV off, no better than no change), and oxynitrides, the interface's own dipole and the other properties are unchecked.", "properties": {"barrier for holes": {"bar": "missed, with an error in a change of 0.63 eV, where 0.5 was allowed and predicting no change gives 1.03", "least_change_taken_as_resolved": "0.65 eV"}}, "failed": {"barrier for electrons": "an error in a change of 1.63 eV, against a bar of 0.50 and 1.60 for predicting no change"}}, "known_limit": "Against 12 measured cases on GaN and SiC, ten of this method's conduction edges were within about 0.8 eV, as often high as low. MgO's was about 3 eV too low, and that of an oxide of Al and Ti 1.5 eV too high. So a change in the barrier for electrons between insulators was no better than predicting none.", "caveats": ["By our own rule, a cell is partly crystallised if its cations' strongest Bragg peak is over half a perfect crystal's. Glassy ones have 0.15 to 0.4 of it, and some lie between.", "The hybrid's gaps of these glasses can miss those of real films by about 2 eV either way. Silica's is 9.9 eV against a measured 8.9 (Afanas'ev and Stesmans, 2000), and MgO's barriers on GaN are 2.3 eV for holes and 0.1 for electrons, against a measured 1.2 and 2.8 (Supardan and colleagues, 2019)."], "against_photoemission": "This very pair wasn't compared. In the check's Al₂O₃ on GaN, the insulator's conduction edge over the channel's valence edge is 0.13 eV above the median of 3 series of measurements (whose values span 0.8 eV), and the barrier for holes is within 0.1 eV of the median of 2 series of measurements (whose values span 0.8 eV). In the check's Al₀.₆₄Ti₀.₃₆O₁.₆₈ on GaN, the insulator's conduction edge over the channel's valence edge is 1.55 eV above one group's measured value, and the barrier for holes is 0.66 eV above one group's measured value. This design may miss by another amount.", "quench_ps": 14.1, "partly_crystallised": false, "strongest_bragg_peak_of_the_cations": 0.185, "barriers_ev": {"electrons": 2.377, "holes": 0.613}, "r2scan_gap_at_one_k_point_ev": 1.208, "largest_force_left_ev_angstrom": 0.122, "structure_from_learned_potential": {"lattice_angstrom": [[9.567, 5.524, 0.0], [-9.567, 5.524, 0.0], [0.0, 0.0, 49.218]], "sites_fractional": [["Ga", 0.9946, 0.4969, 0.5721], ["Ga", 0.1636, 0.8295, 0.5721], ["Ga", 0.0006, 0.9995, 0.5722], ["Ga", 0.1643, 0.3324, 0.5692], ["Ga", 0.3291, 0.6651, 0.5663], ["Ga", 0.3347, 0.1733, 0.5699], ["Ga", 0.4998, 0.5028, 0.5692], ["Ga", 0.6691, 0.8354, 0.5709], ["Ga", 0.4985, 0.9999, 0.561], ["Ga", 0.666, 0.3275, 0.571], ["Ga", 0.8302, 0.6639, 0.5742], ["Ga", 0.8336, 0.1647, 0.5703], ["N", 0.162, 0.6656, 0.5566], ["N", 0.3299, 0.0009, 0.558], ["N", 0.1651, 0.1656, 0.5566], ["N", 0.3315, 0.4981, 0.5562], ["N", 0.4996, 0.8324, 0.5558], ["N", 0.5027, 0.3372, 0.557], ["N", 0.6663, 0.6677, 0.5577], ["N", 0.834, 0.9977, 0.5573], ["N", 0.6686, 0.1634, 0.5554], ["N", 0.8305, 0.4981, 0.5582], ["N", 0.9988, 0.8316, 0.5591], ["N", 0.9985, 0.3337, 0.5573], ["Ga", 0.1644, 0.6662, 0.5173], ["Ga", 0.3297, 0.9997, 0.5167], ["Ga", 0.1654, 0.1659, 0.5174], ["Ga", 0.333, 0.4985, 0.5166], ["Ga", 0.501, 0.8316, 0.5158], ["Ga", 0.501, 0.3342, 0.5174], ["Ga", 0.6677, 0.6668, 0.5179], ["Ga", 0.834, 0.9997, 0.5178], ["Ga", 0.6698, 0.1691, 0.516], ["Ga", 0.8335, 0.5007, 0.5185], ["Ga", 0.9988, 0.8328, 0.5187], ["Ga", 1.0, 0.3342, 0.5176], ["N", 0.0, 0.5, 0.5043], ["N", 0.1667, 0.8333, 0.5043], ["N", 0.0, 0.0, 0.5043], ["N", 0.1667, 0.3333, 0.5043], ["N", 0.3333, 0.6667, 0.5043], ["N", 0.3333, 0.1667, 0.5043], ["N", 0.5, 0.5, 0.5043], ["N", 0.6667, 0.8333, 0.5043], ["N", 0.5, 0.0, 0.5043], ["N", 0.6667, 0.3333, 0.5043], ["N", 0.8333, 0.6667, 0.5043], ["N", 0.8333, 0.1667, 0.5043], ["Ga", 0.0, 0.5, 0.4645], ["Ga", 0.1667, 0.8333, 0.4645], ["Ga", 0.0, 0.0, 0.4645], ["Ga", 0.1667, 0.3333, 0.4645], ["Ga", 0.3333, 0.6667, 0.4645], ["Ga", 0.3333, 0.1667, 0.4645], ["Ga", 0.5, 0.5, 0.4645], ["Ga", 0.6667, 0.8333, 0.4645], ["Ga", 0.5, 0.0, 0.4645], ["Ga", 0.6667, 0.3333, 0.4645], ["Ga", 0.8333, 0.6667, 0.4645], ["Ga", 0.8333, 0.1667, 0.4645], ["N", 0.1667, 0.6667, 0.4515], ["N", 0.3333, 1.0, 0.4515], ["N", 0.1667, 0.1667, 0.4515], ["N", 0.3333, 0.5, 0.4515], ["N", 0.5, 0.8333, 0.4515], ["N", 0.5, 0.3333, 0.4515], ["N", 0.6667, 0.6667, 0.4515], ["N", 0.8333, 1.0, 0.4515], ["N", 0.6667, 0.1667, 0.4515], ["N", 0.8333, 0.5, 0.4515], ["N", 0.0, 0.8333, 0.4515], ["N", 1.0, 0.3333, 0.4515], ["Ga", 0.1667, 0.6667, 0.4118], ["Ga", 0.3333, 1.0, 0.4118], ["Ga", 0.1667, 0.1667, 0.4118], ["Ga", 0.3333, 0.5, 0.4118], ["Ga", 0.5, 0.8333, 0.4118], ["Ga", 0.5, 0.3333, 0.4118], ["Ga", 0.6667, 0.6667, 0.4118], ["Ga", 0.8333, 1.0, 0.4118], ["Ga", 0.6667, 0.1667, 0.4118], ["Ga", 0.8333, 0.5, 0.4118], ["Ga", 0.0, 0.8333, 0.4118], ["Ga", 1.0, 0.3333, 0.4118], ["N", 0.0, 0.5, 0.3988], ["N", 0.1667, 0.8333, 0.3988], ["N", 0.0, 0.0, 0.3988], ["N", 0.1667, 0.3333, 0.3988], ["N", 0.3333, 0.6667, 0.3988], ["N", 0.3333, 0.1667, 0.3988], ["N", 0.5, 0.5, 0.3988], ["N", 0.6667, 0.8333, 0.3988], ["N", 0.5, 0.0, 0.3988], ["N", 0.6667, 0.3333, 0.3988], ["N", 0.8333, 0.6667, 0.3988], ["N", 0.8333, 0.1667, 0.3988], ["Ga", 0.0, 0.5, 0.359], ["Ga", 0.1667, 0.8333, 0.359], ["Ga", 0.0, 0.0, 0.359], ["Ga", 0.1667, 0.3333, 0.359], ["Ga", 0.3333, 0.6667, 0.359], ["Ga", 0.3333, 0.1667, 0.359], ["Ga", 0.5, 0.5, 0.359], ["Ga", 0.6667, 0.8333, 0.359], ["Ga", 0.5, 0.0, 0.359], ["Ga", 0.6667, 0.3333, 0.359], ["Ga", 0.8333, 0.6667, 0.359], ["Ga", 0.8333, 0.1667, 0.359], ["N", 0.1667, 0.6667, 0.346], ["N", 0.3333, 1.0, 0.346], ["N", 0.1667, 0.1667, 0.346], ["N", 0.3333, 0.5, 0.346], ["N", 0.5, 0.8333, 0.346], ["N", 0.5, 0.3333, 0.346], ["N", 0.6667, 0.6667, 0.346], ["N", 0.8333, 1.0, 0.346], ["N", 0.6667, 0.1667, 0.346], ["N", 0.8333, 0.5, 0.346], ["N", 0.0, 0.8333, 0.346], ["N", 1.0, 0.3333, 0.346], ["H", 0.3333, 1.0, 0.3253], ["H", 0.1667, 0.1667, 0.3253], ["H", 0.3333, 0.5, 0.3253], ["H", 0.5, 0.8333, 0.3253], ["H", 0.6667, 0.6667, 0.3253], ["H", 0.6667, 0.1667, 0.3253], ["H", 0.8333, 0.5, 0.3253], ["H", 0.0, 0.8333, 0.3253], ["H", 1.0, 0.3333, 0.3253], ["Ga", 0.001, 0.4987, 0.9983], ["Ga", 0.1639, 0.831, 0.9976], ["Ga", 0.998, 0.9954, 0.9972], ["Ga", 0.173, 0.3395, 0.0015], ["Ga", 0.3337, 0.6677, 0.9991], ["Ga", 0.3332, 0.1687, 0.0066], ["Ga", 0.4997, 0.5044, 0.9982], ["Ga", 0.6649, 0.8366, 0.0111], ["Ga", 0.5026, 0.0054, 0.9997], ["Ga", 0.6669, 0.3372, 0.0006], ["Ga", 0.8358, 0.6657, 0.0004], ["Ga", 0.8295, 0.1706, 0.001], ["N", 0.1681, 0.6684, 0.0124], ["N", 0.3308, 0.9987, 0.012], ["N", 0.1627, 0.1639, 0.0127], ["N", 0.3388, 0.5061, 0.0141], ["N", 0.497, 0.8369, 0.0138], ["N", 0.4986, 0.3387, 0.0132], ["N", 0.6681, 0.6683, 0.0131], ["N", 0.8356, 0.0038, 0.0134], ["N", 0.6639, 0.1692, 0.0146], ["N", 0.8346, 0.5, 0.0135], ["N", 0.0013, 0.8347, 0.0128], ["N", 0.0017, 0.334, 0.0129], ["Ga", 0.1662, 0.6664, 0.052], ["Ga", 0.3323, 0.9975, 0.0529], ["Ga", 0.1645, 0.1662, 0.0532], ["Ga", 0.3346, 0.5014, 0.0529], ["Ga", 0.4959, 0.8332, 0.054], ["Ga", 0.5016, 0.3356, 0.0533], ["Ga", 0.667, 0.6634, 0.0537], ["Ga", 0.8375, 0.004, 0.0537], ["Ga", 0.6663, 0.1671, 0.0533], ["Ga", 0.8345, 0.4998, 0.0527], ["Ga", 0.0008, 0.8338, 0.0522], ["Ga", 0.0004, 0.3347, 0.0526], ["N", 0.0, 0.5, 0.0658], ["N", 0.1667, 0.8333, 0.0658], ["N", 0.0, 0.0, 0.0658], ["N", 0.1667, 0.3333, 0.0658], ["N", 0.3333, 0.6667, 0.0658], ["N", 0.3333, 0.1667, 0.0658], ["N", 0.5, 0.5, 0.0658], ["N", 0.6667, 0.8333, 0.0658], ["N", 0.5, 0.0, 0.0658], ["N", 0.6667, 0.3333, 0.0658], ["N", 0.8333, 0.6667, 0.0658], ["N", 0.8333, 0.1667, 0.0658], ["Ga", 0.0, 0.5, 0.1055], ["Ga", 0.1667, 0.8333, 0.1055], ["Ga", 0.0, 0.0, 0.1055], ["Ga", 0.1667, 0.3333, 0.1055], ["Ga", 0.3333, 0.6667, 0.1055], ["Ga", 0.3333, 0.1667, 0.1055], ["Ga", 0.5, 0.5, 0.1055], ["Ga", 0.6667, 0.8333, 0.1055], ["Ga", 0.5, 0.0, 0.1055], ["Ga", 0.6667, 0.3333, 0.1055], ["Ga", 0.8333, 0.6667, 0.1055], ["Ga", 0.8333, 0.1667, 0.1055], ["N", 0.1667, 0.6667, 0.1185], ["N", 0.3333, 1.0, 0.1185], ["N", 0.1667, 0.1667, 0.1185], ["N", 0.3333, 0.5, 0.1185], ["N", 0.5, 0.8333, 0.1185], ["N", 0.5, 0.3333, 0.1185], ["N", 0.6667, 0.6667, 0.1185], ["N", 0.8333, 1.0, 0.1185], ["N", 0.6667, 0.1667, 0.1185], ["N", 0.8333, 0.5, 0.1185], ["N", 0.0, 0.8333, 0.1185], ["N", 1.0, 0.3333, 0.1185], ["Ga", 0.1667, 0.6667, 0.1583], ["Ga", 0.3333, 1.0, 0.1583], ["Ga", 0.1667, 0.1667, 0.1583], ["Ga", 0.3333, 0.5, 0.1583], ["Ga", 0.5, 0.8333, 0.1583], ["Ga", 0.5, 0.3333, 0.1583], ["Ga", 0.6667, 0.6667, 0.1583], ["Ga", 0.8333, 1.0, 0.1583], ["Ga", 0.6667, 0.1667, 0.1583], ["Ga", 0.8333, 0.5, 0.1583], ["Ga", 0.0, 0.8333, 0.1583], ["Ga", 1.0, 0.3333, 0.1583], ["N", 0.0, 0.5, 0.1713], ["N", 0.1667, 0.8333, 0.1713], ["N", 0.0, 0.0, 0.1713], ["N", 0.1667, 0.3333, 0.1713], ["N", 0.3333, 0.6667, 0.1713], ["N", 0.3333, 0.1667, 0.1713], ["N", 0.5, 0.5, 0.1713], ["N", 0.6667, 0.8333, 0.1713], ["N", 0.5, 0.0, 0.1713], ["N", 0.6667, 0.3333, 0.1713], ["N", 0.8333, 0.6667, 0.1713], ["N", 0.8333, 0.1667, 0.1713], ["Ga", 0.0, 0.5, 0.2111], ["Ga", 0.1667, 0.8333, 0.2111], ["Ga", 0.0, 0.0, 0.2111], ["Ga", 0.1667, 0.3333, 0.2111], ["Ga", 0.3333, 0.6667, 0.2111], ["Ga", 0.3333, 0.1667, 0.2111], ["Ga", 0.5, 0.5, 0.2111], ["Ga", 0.6667, 0.8333, 0.2111], ["Ga", 0.5, 0.0, 0.2111], ["Ga", 0.6667, 0.3333, 0.2111], ["Ga", 0.8333, 0.6667, 0.2111], ["Ga", 0.8333, 0.1667, 0.2111], ["N", 0.1667, 0.6667, 0.2241], ["N", 0.3333, 1.0, 0.2241], ["N", 0.1667, 0.1667, 0.2241], ["N", 0.3333, 0.5, 0.2241], ["N", 0.5, 0.8333, 0.2241], ["N", 0.5, 0.3333, 0.2241], ["N", 0.6667, 0.6667, 0.2241], ["N", 0.8333, 1.0, 0.2241], ["N", 0.6667, 0.1667, 0.2241], ["N", 0.8333, 0.5, 0.2241], ["N", 0.0, 0.8333, 0.2241], ["N", 1.0, 0.3333, 0.2241], ["H", 0.3333, 1.0, 0.2448], ["H", 0.1667, 0.1667, 0.2448], ["H", 0.3333, 0.5, 0.2448], ["H", 0.5, 0.8333, 0.2448], ["H", 0.6667, 0.6667, 0.2448], ["H", 0.6667, 0.1667, 0.2448], ["H", 0.8333, 0.5, 0.2448], ["H", 0.0, 0.8333, 0.2448], ["H", 1.0, 0.3333, 0.2448], ["O", 0.8095, 0.5876, 0.7293], ["Sr", 0.2076, 0.0218, 0.6398], ["O", 0.9209, 0.7634, 0.774], ["O", 0.699, 0.294, 0.8247], ["Al", 0.1799, 0.6573, 0.6188], ["Al", 0.4488, 0.2691, 0.6784], ["Sr", 0.1326, 0.5914, 0.8363], ["O", 0.9688, 0.6555, 0.9153], ["Al", 0.6144, 0.9739, 0.8489], ["O", 0.9483, 0.0523, 0.7329], ["O", 0.1799, 0.8161, 0.6097], ["Sr", 0.0991, 0.9082, 0.8024], ["O", 0.1177, 0.8044, 0.8518], ["Sr", 0.0774, 0.2067, 0.8628], ["O", 0.8102, 0.6527, 0.6106], ["O", 0.715, 0.1408, 0.8662], ["Sr", 0.9727, 0.7132, 0.6475], ["Al", 0.0624, 0.1272, 0.7603], ["Al", 0.519, 0.6187, 0.7624], ["Sr", 0.8636, 0.6458, 0.8707], ["O", 0.2096, 0.6021, 0.7474], ["O", 0.4437, 0.9567, 0.849], ["O", 0.644, 0.3203, 0.9643], ["O", 0.3031, 0.9833, 0.8961], ["O", 0.4762, 0.7236, 0.6521], ["O", 0.2323, 0.451, 0.8494], ["O", 0.6142, 0.7649, 0.7411], ["O", 0.3611, 0.6699, 0.9626], ["Sr", 0.0972, 0.1685, 0.6932], ["Al", 0.6419, 0.1572, 0.6892], ["O", 0.6134, 0.5454, 0.7756], ["O", 0.3571, 0.9156, 0.6644], ["O", 0.3311, 0.6677, 0.6041], ["O", 0.6791, 0.0367, 0.6729], ["O", 0.1811, 0.6399, 0.6544], ["O", 0.145, 0.8125, 0.9601], ["O", 0.3033, 0.119, 0.6927], ["Al", 0.7689, 0.1489, 0.9004], ["O", 0.6811, 0.0057, 0.8157], ["O", 0.9445, 0.9662, 0.8831], ["O", 0.5058, 0.0676, 0.7138], ["O", 0.7991, 0.2024, 0.7756], ["Sr", 0.7097, 0.0219, 0.7356], ["O", 0.6531, 0.6687, 0.6907], ["Al", 0.3263, 0.3409, 0.6209], ["O", 0.6657, 0.2067, 0.9167], ["Sr", 0.9985, 0.8539, 0.7269], ["Al", 0.8262, 0.3012, 0.8469], ["Al", 0.3459, 0.9846, 0.696], ["O", 0.8061, 0.5292, 0.6722], ["Sr", 0.66, 0.4801, 0.9252], ["O", 0.951, 0.2554, 0.899], ["O", 0.6339, 0.8252, 0.6074], ["Sr", 0.4593, 0.9964, 0.7983], ["Sr", 0.3635, 0.848, 0.9292], ["O", 0.9384, 0.2587, 0.8288], ["O", 0.0129, 0.0241, 0.6095], ["O", 0.6356, 0.8467, 0.8655], ["Sr", 0.0049, 0.1979, 0.941], ["Sr", 0.4373, 0.5914, 0.8758], ["O", 0.9191, 0.4615, 0.8632], ["O", 0.238, 0.7566, 0.8003], ["O", 0.9961, 0.1899, 0.6544], ["O", 0.0016, 0.9125, 0.6724], ["Al", 0.2795, 0.8653, 0.8687], ["O", 0.7943, 0.2681, 0.7065], ["Sr", 0.5549, 0.4016, 0.8189], ["Al", 0.8496, 0.1299, 0.803], ["Sr", 0.932, 0.4337, 0.7378], ["Al", 0.3436, 0.5098, 0.9492], ["Al", 0.7892, 0.5984, 0.7652], ["O", 0.9745, 0.9857, 0.9607], ["O", 0.8451, 0.1572, 0.6071], ["O", 0.0012, 0.5126, 0.9615], ["O", 0.4008, 0.7312, 0.7023], ["O", 0.7209, 0.7239, 0.9074], ["O", 0.5084, 0.5286, 0.961], ["Sr", 0.4202, 0.2319, 0.7426], ["Al", 0.2258, 0.4537, 0.7341], ["O", 0.3929, 0.6003, 0.7869], ["O", 0.2229, 0.8419, 0.7157], ["O", 0.1823, 0.0654, 0.7613], ["O", 0.0206, 0.5171, 0.6089], ["O", 0.806, 0.1737, 0.9646], ["Sr", 0.4862, 0.1935, 0.8702], ["Al", 0.9861, 0.6548, 0.9503], ["O", 0.4665, 0.5103, 0.609], ["O", 0.3024, 0.4901, 0.9156], ["O", 0.2814, 0.7208, 0.8838], ["O", 0.4102, 0.5225, 0.7322], ["Al", 0.3164, 0.7695, 0.7292], ["O", 0.6051, 0.4518, 0.8737], ["Sr", 0.7721, 0.8894, 0.6576], ["O", 0.7382, 0.988, 0.915], ["Al", 0.4822, 0.6784, 0.6192], ["O", 0.8229, 0.469, 0.7785], ["O", 0.3403, 0.2034, 0.6064], ["O", 0.5143, 0.0189, 0.9629], ["Al", 0.7198, 0.2967, 0.7885], ["O", 0.6488, 0.2762, 0.6057], ["O", 0.5454, 0.3862, 0.7036], ["Al", 0.9997, 0.1714, 0.6201], ["Sr", 0.6024, 0.0666, 0.6296], ["Sr", 0.0824, 0.5072, 0.9025], ["O", 0.3285, 0.2247, 0.8323], ["Sr", 0.2244, 0.3424, 0.8068], ["Al", 0.7646, 0.8824, 0.8902], ["Sr", 0.9721, 0.3888, 0.6676], ["O", 0.4213, 0.8476, 0.7579], ["O", 0.9858, 0.0986, 0.7936], ["O", 0.1664, 0.3148, 0.7574], ["Al", 0.5259, 0.6729, 0.711], ["Al", 0.3516, 0.7521, 0.668], ["Al", 0.6583, 0.1796, 0.9515], ["Sr", 0.0766, 0.9157, 0.9152], ["Al", 0.3115, 0.6955, 0.7774], ["O", 0.5441, 0.2253, 0.7802], ["Al", 0.7077, 0.5423, 0.699], ["Sr", 0.6463, 0.4423, 0.6333], ["O", 0.2091, 0.3582, 0.9656], ["Sr", 0.721, 0.8091, 0.9495], ["O", 0.5643, 0.2181, 0.6641], ["O", 0.8372, 0.6604, 0.9633], ["O", 0.1166, 0.4015, 0.7064], ["O", 0.1656, 0.3208, 0.608], ["O", 0.3658, 0.3215, 0.6543]]}, "structure_after_r2scan": {"lattice_angstrom": [[9.567, 5.524, 0.0], [-9.567, 5.524, 0.0], [0.0, 0.0, 49.218]], "sites_fractional": [["Ga", 0.9968, 0.4975, 0.5719], ["Ga", 0.1651, 0.8292, 0.5719], ["Ga", 0.0021, 0.9992, 0.5719], ["Ga", 0.1656, 0.3323, 0.5695], ["Ga", 0.3309, 0.6652, 0.5664], ["Ga", 0.3355, 0.1733, 0.5698], ["Ga", 0.5011, 0.5024, 0.5694], ["Ga", 0.6706, 0.8355, 0.5708], ["Ga", 0.5, 0.0006, 0.5614], ["Ga", 0.667, 0.3267, 0.571], ["Ga", 0.8311, 0.663, 0.5741], ["Ga", 0.8352, 0.1646, 0.5701], ["N", 0.1643, 0.6659, 0.5564], ["N", 0.331, 0.001, 0.5578], ["N", 0.1661, 0.1662, 0.5564], ["N", 0.3327, 0.4979, 0.5563], ["N", 0.5007, 0.8328, 0.5558], ["N", 0.5039, 0.3374, 0.5569], ["N", 0.6673, 0.6675, 0.5576], ["N", 0.8354, 0.9975, 0.557], ["N", 0.6702, 0.1634, 0.5553], ["N", 0.832, 0.4976, 0.558], ["N", 0.0, 0.8311, 0.5589], ["N", 0.0005, 0.3341, 0.5572], ["Ga", 0.1647, 0.6662, 0.5173], ["Ga", 0.3299, 0.9998, 0.517], ["Ga", 0.1655, 0.1661, 0.5175], ["Ga", 0.3331, 0.4983, 0.5169], ["Ga", 0.5011, 0.8318, 0.5161], ["Ga", 0.5012, 0.3345, 0.5176], ["Ga", 0.6678, 0.6667, 0.5181], ["Ga", 0.8341, 0.9996, 0.5178], ["Ga", 0.6699, 0.169, 0.5161], ["Ga", 0.8336, 0.5006, 0.5186], ["Ga", 0.9989, 0.8327, 0.5188], ["Ga", 0.0004, 0.3343, 0.5178], ["N", 0.0, 0.5, 0.5043], ["N", 0.1667, 0.8333, 0.5043], ["N", 0.0, 0.0, 0.5043], ["N", 0.1667, 0.3333, 0.5043], ["N", 0.3333, 0.6667, 0.5043], ["N", 0.3333, 0.1667, 0.5043], ["N", 0.5, 0.5, 0.5043], ["N", 0.6667, 0.8333, 0.5043], ["N", 0.5, 0.0, 0.5043], ["N", 0.6667, 0.3333, 0.5043], ["N", 0.8333, 0.6667, 0.5043], ["N", 0.8333, 0.1667, 0.5043], ["Ga", 0.0, 0.5, 0.4645], ["Ga", 0.1667, 0.8333, 0.4645], ["Ga", 0.0, 0.0, 0.4645], ["Ga", 0.1667, 0.3333, 0.4645], ["Ga", 0.3333, 0.6667, 0.4645], ["Ga", 0.3333, 0.1667, 0.4645], ["Ga", 0.5, 0.5, 0.4645], ["Ga", 0.6667, 0.8333, 0.4645], ["Ga", 0.5, 0.0, 0.4645], ["Ga", 0.6667, 0.3333, 0.4645], ["Ga", 0.8333, 0.6667, 0.4645], ["Ga", 0.8333, 0.1667, 0.4645], ["N", 0.1667, 0.6667, 0.4515], ["N", 0.3333, 1.0, 0.4515], ["N", 0.1667, 0.1667, 0.4515], ["N", 0.3333, 0.5, 0.4515], ["N", 0.5, 0.8333, 0.4515], ["N", 0.5, 0.3333, 0.4515], ["N", 0.6667, 0.6667, 0.4515], ["N", 0.8333, 1.0, 0.4515], ["N", 0.6667, 0.1667, 0.4515], ["N", 0.8333, 0.5, 0.4515], ["N", 0.0, 0.8333, 0.4515], ["N", 1.0, 0.3333, 0.4515], ["Ga", 0.1667, 0.6667, 0.4118], ["Ga", 0.3333, 1.0, 0.4118], ["Ga", 0.1667, 0.1667, 0.4118], ["Ga", 0.3333, 0.5, 0.4118], ["Ga", 0.5, 0.8333, 0.4118], ["Ga", 0.5, 0.3333, 0.4118], ["Ga", 0.6667, 0.6667, 0.4118], ["Ga", 0.8333, 1.0, 0.4118], ["Ga", 0.6667, 0.1667, 0.4118], ["Ga", 0.8333, 0.5, 0.4118], ["Ga", 0.0, 0.8333, 0.4118], ["Ga", 1.0, 0.3333, 0.4118], ["N", 0.0, 0.5, 0.3988], ["N", 0.1667, 0.8333, 0.3988], ["N", 0.0, 0.0, 0.3988], ["N", 0.1667, 0.3333, 0.3988], ["N", 0.3333, 0.6667, 0.3988], ["N", 0.3333, 0.1667, 0.3988], ["N", 0.5, 0.5, 0.3988], ["N", 0.6667, 0.8333, 0.3988], ["N", 0.5, 0.0, 0.3988], ["N", 0.6667, 0.3333, 0.3988], ["N", 0.8333, 0.6667, 0.3988], ["N", 0.8333, 0.1667, 0.3988], ["Ga", 0.0, 0.5, 0.359], ["Ga", 0.1667, 0.8333, 0.359], ["Ga", 0.0, 0.0, 0.359], ["Ga", 0.1667, 0.3333, 0.359], ["Ga", 0.3333, 0.6667, 0.359], ["Ga", 0.3333, 0.1667, 0.359], ["Ga", 0.5, 0.5, 0.359], ["Ga", 0.6667, 0.8333, 0.359], ["Ga", 0.5, 0.0, 0.359], ["Ga", 0.6667, 0.3333, 0.359], ["Ga", 0.8333, 0.6667, 0.359], ["Ga", 0.8333, 0.1667, 0.359], ["N", 0.1667, 0.6667, 0.346], ["N", 0.3333, 1.0, 0.346], ["N", 0.1667, 0.1667, 0.346], ["N", 0.3333, 0.5, 0.346], ["N", 0.5, 0.8333, 0.346], ["N", 0.5, 0.3333, 0.346], ["N", 0.6667, 0.6667, 0.346], ["N", 0.8333, 1.0, 0.346], ["N", 0.6667, 0.1667, 0.346], ["N", 0.8333, 0.5, 0.346], ["N", 0.0, 0.8333, 0.346], ["N", 1.0, 0.3333, 0.346], ["H", 0.3333, 1.0, 0.3253], ["H", 0.1667, 0.1667, 0.3253], ["H", 0.3333, 0.5, 0.3253], ["H", 0.5, 0.8333, 0.3253], ["H", 0.6667, 0.6667, 0.3253], ["H", 0.6667, 0.1667, 0.3253], ["H", 0.8333, 0.5, 0.3253], ["H", 0.0, 0.8333, 0.3253], ["H", 1.0, 0.3333, 0.3253], ["Ga", 0.0008, 0.498, 0.9983], ["Ga", 0.1617, 0.8281, 0.9971], ["Ga", 0.9983, 0.9955, 0.9976], ["Ga", 0.1738, 0.3382, 0.0019], ["Ga", 0.3324, 0.6649, 0.9988], ["Ga", 0.333, 0.1681, 0.0059], ["Ga", 0.4997, 0.504, 0.9977], ["Ga", 0.6651, 0.8357, 0.0098], ["Ga", 0.5041, 0.0049, 0.9996], ["Ga", 0.6679, 0.3355, 0.9995], ["Ga", 0.8363, 0.6647, 0.9996], ["Ga", 0.8322, 0.1695, 0.0001], ["N", 0.1683, 0.6673, 0.0125], ["N", 0.3311, 0.9979, 0.0116], ["N", 0.1635, 0.163, 0.0133], ["N", 0.34, 0.5057, 0.0143], ["N", 0.4967, 0.835, 0.0135], ["N", 0.5, 0.3378, 0.0125], ["N", 0.6686, 0.6676, 0.0127], ["N", 0.8349, 0.0028, 0.0135], ["N", 0.6665, 0.1692, 0.0141], ["N", 0.8334, 0.4986, 0.0134], ["N", 0.0008, 0.8332, 0.0128], ["N", 0.0025, 0.3333, 0.0129], ["Ga", 0.1663, 0.6664, 0.0518], ["Ga", 0.3321, 0.9973, 0.0525], ["Ga", 0.1646, 0.1659, 0.0531], ["Ga", 0.3348, 0.5015, 0.0529], ["Ga", 0.4961, 0.833, 0.0535], ["Ga", 0.5019, 0.3356, 0.0528], ["Ga", 0.6672, 0.6637, 0.0532], ["Ga", 0.8368, 0.0036, 0.0534], ["Ga", 0.667, 0.1675, 0.0528], ["Ga", 0.8341, 0.4996, 0.0524], ["Ga", 0.0006, 0.8334, 0.052], ["Ga", 0.0002, 0.3345, 0.0523], ["N", 0.0, 0.5, 0.0658], ["N", 0.1667, 0.8333, 0.0658], ["N", 0.0, 0.0, 0.0658], ["N", 0.1667, 0.3333, 0.0658], ["N", 0.3333, 0.6667, 0.0658], ["N", 0.3333, 0.1667, 0.0658], ["N", 0.5, 0.5, 0.0658], ["N", 0.6667, 0.8333, 0.0658], ["N", 0.5, 0.0, 0.0658], ["N", 0.6667, 0.3333, 0.0658], ["N", 0.8333, 0.6667, 0.0658], ["N", 0.8333, 0.1667, 0.0658], ["Ga", 0.0, 0.5, 0.1055], ["Ga", 0.1667, 0.8333, 0.1055], ["Ga", 0.0, 0.0, 0.1055], ["Ga", 0.1667, 0.3333, 0.1055], ["Ga", 0.3333, 0.6667, 0.1055], ["Ga", 0.3333, 0.1667, 0.1055], ["Ga", 0.5, 0.5, 0.1055], ["Ga", 0.6667, 0.8333, 0.1055], ["Ga", 0.5, 0.0, 0.1055], ["Ga", 0.6667, 0.3333, 0.1055], ["Ga", 0.8333, 0.6667, 0.1055], ["Ga", 0.8333, 0.1667, 0.1055], ["N", 0.1667, 0.6667, 0.1185], ["N", 0.3333, 1.0, 0.1185], ["N", 0.1667, 0.1667, 0.1185], ["N", 0.3333, 0.5, 0.1185], ["N", 0.5, 0.8333, 0.1185], ["N", 0.5, 0.3333, 0.1185], ["N", 0.6667, 0.6667, 0.1185], ["N", 0.8333, 1.0, 0.1185], ["N", 0.6667, 0.1667, 0.1185], ["N", 0.8333, 0.5, 0.1185], ["N", 0.0, 0.8333, 0.1185], ["N", 1.0, 0.3333, 0.1185], ["Ga", 0.1667, 0.6667, 0.1583], ["Ga", 0.3333, 1.0, 0.1583], ["Ga", 0.1667, 0.1667, 0.1583], ["Ga", 0.3333, 0.5, 0.1583], ["Ga", 0.5, 0.8333, 0.1583], ["Ga", 0.5, 0.3333, 0.1583], ["Ga", 0.6667, 0.6667, 0.1583], ["Ga", 0.8333, 1.0, 0.1583], ["Ga", 0.6667, 0.1667, 0.1583], ["Ga", 0.8333, 0.5, 0.1583], ["Ga", 0.0, 0.8333, 0.1583], ["Ga", 1.0, 0.3333, 0.1583], ["N", 0.0, 0.5, 0.1713], ["N", 0.1667, 0.8333, 0.1713], ["N", 0.0, 0.0, 0.1713], ["N", 0.1667, 0.3333, 0.1713], ["N", 0.3333, 0.6667, 0.1713], ["N", 0.3333, 0.1667, 0.1713], ["N", 0.5, 0.5, 0.1713], ["N", 0.6667, 0.8333, 0.1713], ["N", 0.5, 0.0, 0.1713], ["N", 0.6667, 0.3333, 0.1713], ["N", 0.8333, 0.6667, 0.1713], ["N", 0.8333, 0.1667, 0.1713], ["Ga", 0.0, 0.5, 0.2111], ["Ga", 0.1667, 0.8333, 0.2111], ["Ga", 0.0, 0.0, 0.2111], ["Ga", 0.1667, 0.3333, 0.2111], ["Ga", 0.3333, 0.6667, 0.2111], ["Ga", 0.3333, 0.1667, 0.2111], ["Ga", 0.5, 0.5, 0.2111], ["Ga", 0.6667, 0.8333, 0.2111], ["Ga", 0.5, 0.0, 0.2111], ["Ga", 0.6667, 0.3333, 0.2111], ["Ga", 0.8333, 0.6667, 0.2111], ["Ga", 0.8333, 0.1667, 0.2111], ["N", 0.1667, 0.6667, 0.2241], ["N", 0.3333, 1.0, 0.2241], ["N", 0.1667, 0.1667, 0.2241], ["N", 0.3333, 0.5, 0.2241], ["N", 0.5, 0.8333, 0.2241], ["N", 0.5, 0.3333, 0.2241], ["N", 0.6667, 0.6667, 0.2241], ["N", 0.8333, 1.0, 0.2241], ["N", 0.6667, 0.1667, 0.2241], ["N", 0.8333, 0.5, 0.2241], ["N", 0.0, 0.8333, 0.2241], ["N", 1.0, 0.3333, 0.2241], ["H", 0.3333, 1.0, 0.2448], ["H", 0.1667, 0.1667, 0.2448], ["H", 0.3333, 0.5, 0.2448], ["H", 0.5, 0.8333, 0.2448], ["H", 0.6667, 0.6667, 0.2448], ["H", 0.6667, 0.1667, 0.2448], ["H", 0.8333, 0.5, 0.2448], ["H", 0.0, 0.8333, 0.2448], ["H", 1.0, 0.3333, 0.2448], ["O", 0.8138, 0.5809, 0.7309], ["Sr", 0.2151, 0.0208, 0.6403], ["O", 0.9276, 0.7569, 0.7766], ["O", 0.6731, 0.2669, 0.8247], ["Al", 0.1838, 0.6575, 0.6191], ["Al", 0.452, 0.2668, 0.6785], ["Sr", 0.084, 0.5843, 0.8289], ["O", 0.9585, 0.6339, 0.9141], ["Al", 0.612, 0.9543, 0.8477], ["O", 0.9353, 0.045, 0.7291], ["O", 0.184, 0.816, 0.6093], ["Sr", 0.0842, 0.9543, 0.8023], ["O", 0.1201, 0.7765, 0.8587], ["Sr", 0.0807, 0.2075, 0.8602], ["O", 0.8115, 0.6489, 0.6102], ["O", 0.7188, 0.1221, 0.865], ["Sr", 0.975, 0.7114, 0.6476], ["Al", 0.0468, 0.1263, 0.7564], ["Al", 0.5232, 0.6021, 0.7626], ["Sr", 0.8223, 0.6058, 0.8687], ["O", 0.2157, 0.5988, 0.7477], ["O", 0.4466, 0.945, 0.8488], ["O", 0.6467, 0.3135, 0.963], ["O", 0.3159, 0.9793, 0.8951], ["O", 0.4795, 0.7201, 0.6524], ["O", 0.1985, 0.4637, 0.8497], ["O", 0.6141, 0.7485, 0.7415], ["O", 0.3542, 0.6599, 0.9622], ["Sr", 0.1005, 0.1648, 0.6923], ["Al", 0.6449, 0.1583, 0.6895], ["O", 0.6179, 0.5321, 0.7768], ["O", 0.3614, 0.9116, 0.665], ["O", 0.3345, 0.6677, 0.6041], ["O", 0.6794, 0.0344, 0.6741], ["O", 0.1855, 0.6389, 0.6543], ["O", 0.1414, 0.8046, 0.96], ["O", 0.3064, 0.1157, 0.6922], ["Al", 0.7794, 0.1382, 0.899], ["O", 0.6736, 0.986, 0.8144], ["O", 0.9394, 0.9552, 0.8729], ["O", 0.5089, 0.0684, 0.7141], ["O", 0.7692, 0.184, 0.7742], ["Sr", 0.6931, 0.0017, 0.7346], ["O", 0.6583, 0.6626, 0.6912], ["Al", 0.3289, 0.3406, 0.6211], ["O", 0.6696, 0.1886, 0.9155], ["Sr", 0.0005, 0.8477, 0.7278], ["Al", 0.8116, 0.2806, 0.8446], ["Al", 0.3491, 0.9817, 0.6965], ["O", 0.8114, 0.5277, 0.6726], ["Sr", 0.6563, 0.4799, 0.9267], ["O", 0.9576, 0.2519, 0.8977], ["O", 0.6343, 0.8256, 0.6071], ["Sr", 0.4581, 0.9873, 0.7979], ["Sr", 0.3537, 0.8446, 0.9323], ["O", 0.9267, 0.2519, 0.8244], ["O", 0.0163, 0.0236, 0.6089], ["O", 0.6293, 0.8238, 0.8635], ["Sr", 0.0249, 0.2038, 0.9393], ["Sr", 0.4175, 0.5858, 0.8746], ["O", 0.8919, 0.4387, 0.8611], ["O", 0.2581, 0.7486, 0.8016], ["O", 0.9924, 0.1824, 0.6542], ["O", 0.0091, 0.912, 0.672], ["Al", 0.2963, 0.8507, 0.8702], ["O", 0.7982, 0.2754, 0.7053], ["Sr", 0.5054, 0.3635, 0.8185], ["Al", 0.8311, 0.1158, 0.8001], ["Sr", 0.9313, 0.4167, 0.7392], ["Al", 0.3418, 0.503, 0.9486], ["Al", 0.7962, 0.5919, 0.7673], ["O", 0.9727, 0.9894, 0.9616], ["O", 0.8482, 0.1572, 0.6066], ["O", 0.9967, 0.508, 0.962], ["O", 0.4047, 0.7241, 0.7029], ["O", 0.7424, 0.7217, 0.9047], ["O", 0.5099, 0.5284, 0.9604], ["Sr", 0.4129, 0.2309, 0.7419], ["Al", 0.2272, 0.4526, 0.7327], ["O", 0.3962, 0.5845, 0.7864], ["O", 0.2279, 0.8391, 0.7162], ["O", 0.1677, 0.0664, 0.7574], ["O", 0.0249, 0.5191, 0.6085], ["O", 0.8154, 0.1712, 0.9634], ["Sr", 0.5177, 0.1798, 0.8758], ["Al", 0.9839, 0.6485, 0.949], ["O", 0.4686, 0.5096, 0.6088], ["O", 0.2923, 0.4647, 0.9153], ["O", 0.3128, 0.7262, 0.8894], ["O", 0.4092, 0.5059, 0.7323], ["Al", 0.3193, 0.7641, 0.7295], ["O", 0.5817, 0.4259, 0.8738], ["Sr", 0.7796, 0.892, 0.6603], ["O", 0.7538, 0.9782, 0.9117], ["Al", 0.4856, 0.6781, 0.6195], ["O", 0.8273, 0.4596, 0.7808], ["O", 0.341, 0.2036, 0.6061], ["O", 0.5231, 0.0163, 0.963], ["Al", 0.7024, 0.2876, 0.7886], ["O", 0.6456, 0.2705, 0.6054], ["O", 0.5501, 0.3827, 0.7037], ["Al", 0.0006, 0.1683, 0.6201], ["Sr", 0.6072, 0.0632, 0.6304], ["Sr", 0.0858, 0.5058, 0.8951], ["O", 0.2594, 0.2124, 0.8262], ["Sr", 0.1868, 0.3563, 0.8045], ["Al", 0.7691, 0.8708, 0.8859], ["Sr", 0.9739, 0.3876, 0.6679], ["O", 0.4302, 0.8424, 0.7575], ["O", 0.964, 0.0866, 0.7888], ["O", 0.1421, 0.3127, 0.7555], ["Al", 0.5268, 0.6595, 0.7113], ["Al", 0.3551, 0.7476, 0.6686], ["Al", 0.6666, 0.1746, 0.9507], ["Sr", 0.0698, 0.8818, 0.9], ["Al", 0.3263, 0.6903, 0.7775], ["O", 0.5262, 0.2208, 0.7808], ["Al", 0.7148, 0.5374, 0.7001], ["Sr", 0.6494, 0.4387, 0.634], ["O", 0.218, 0.3521, 0.9665], ["Sr", 0.7396, 0.8166, 0.947], ["O", 0.5655, 0.2148, 0.6638], ["O", 0.8359, 0.6562, 0.9626], ["O", 0.1266, 0.4048, 0.704], ["O", 0.1674, 0.3196, 0.6081], ["O", 0.3696, 0.3199, 0.6542]]}, "definitions": "The barrier for holes is the channel's valence edge less the insulator's, and that for electrons is the insulator's conduction edge less the channel's. By our own rule, the glass's valence edge passes over one filled level for every 20 anions, which in oxides usually puts it 0.2 to 0.7 eV under the highest, and with nitrogen can put it further. Its conduction edge passes over up to as many empty levels that are spread over fewer than ten atoms.", "run_times": ["r²SCAN and HSE06 on the channel's crystal (4 atoms): 11 s on 16 vCPUs (Intel Xeon).", "melt, quench and vibrations of the glass with PET-MAD, 6 runs (108 atoms): 1,453 to 2,055 s each on 4 vCPUs (AMD EPYC).", "r²SCAN relaxation of the glass in the DFT code, 6 runs (108 atoms): 130 to 742 s each on 16 vCPUs (AMD EPYC).", "levels of the glass in the DFT code, once with HSE06 and twice with dielectric-dependent PBE0, 6 runs (108 atoms): 203 to 327 s each on 16 vCPUs (AMD EPYC).", "melt and quench of the insulator on the channel with PET-MAD, 10 runs (294 atoms): 889 to 1,935 s each on 16 vCPUs (AMD EPYC, Intel Xeon).", "r²SCAN relaxation of the stack in the DFT code, 10 runs (384 atoms): 499 to 1,219 s each on 16 vCPUs (AMD EPYC, Intel Xeon)."]}